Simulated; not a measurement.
{"formula": "Mg2Al2Se5", "space_group": "P-3m1", "property": "Seebeck coefficient against doping and temperature", "of": {"carriers": "electrons"}, "method": {"name": "Boltzmann equation at a constant relaxation time, on r²SCAN's bands with spin–orbit coupling and without rVV10", "program": "The DFT code and BoltzTraP2 26.3.1", "known_error": "In our only tests with gaps over 1 eV in r²SCAN, on three oxides and TiCoSb, whose gaps reach 2.2 eV, it fell short of all 14 measured coefficients, typically by a third. Our checks add no k-points between the lines that a note describes, so a value can occasionally be off by several times what they show, above all where many bands cross near an edge, as in a supercell."}, "notes": ["Each mass is that of one parabolic band with as many electrons and the same conductivity or Seebeck coefficient.", "The values without an axis are for grains of all orientations side by side.", "While one sign of carrier conducts, the coefficient depends on how the relaxation time changes with energy, and not on its length. The second set of values has scattering in proportion to the density of states, which in doped crystals missed measurements by more, nearly always falling short, and sometimes had the wrong sign.", "Doping only moves the Fermi level in the static crystal's bands, which is crude at 10²¹ per cm³. Phonon drag and polarons are left out, and whether the crystal can be so doped or so heated isn't calculated.", "The remaining notes are on the crystal's structure and ground state.", "The gap in r²SCAN+rVV10 is typically 20 to 30% too narrow, by our tests."], "values": {"net_doping_per_cm3": [1e+18, 1e+19, 1e+20, 1e+21], "seebeck_coefficient_microvolt_per_K": {"300 K": [-309, -140, -112, -50], "600 K": [-486, -306, -199, -89], "900 K": [-621, -429, -265, -119]}, "seebeck_coefficient_with_scattering_by_density_of_states_microvolt_per_K": {"300 K": [-254, -85, 42, -39], "600 K": [-354, -165, -19, -58], "900 K": [-441, -248, -83, -68]}, "seebeck_coefficient_by_axis_microvolt_per_K": {"a": {"300 K": [-312, -144, -118, -51], "600 K": [-496, -317, -207, -91], "900 K": [-632, -439, -272, -122]}, "c": {"300 K": [-297, -122, -64, -10], "600 K": [-420, -235, -115, -29], "900 K": [-520, -327, -166, -50]}}, "conductivity_over_relaxation_time_1e18_per_ohm_m_s": {"300 K": [0.12, 1.2, 8.7, 66], "600 K": [0.1, 0.97, 8.0, 65], "900 K": [0.082, 0.81, 7.4, 64]}, "conductivity_over_relaxation_time_by_axis_1e18_per_ohm_m_s": {"a": {"300 K": [0.15, 1.5, 12, 96], "600 K": [0.13, 1.3, 11, 95], "900 K": [0.11, 1.1, 10, 93]}, "c": {"300 K": [0.068, 0.61, 2.7, 6.7], "600 K": [0.043, 0.38, 2.1, 6.3], "900 K": [0.023, 0.22, 1.6, 5.8]}}, "undoped_seebeck_coefficient_microvolt_per_K": {"900 K": -776}, "undoped_seebeck_coefficient_with_scattering_by_density_of_states_microvolt_per_K": {"900 K": -926}, "undoped_seebeck_coefficient_by_axis_microvolt_per_K": {"a": {"900 K": -750}, "c": {"900 K": -1085}}, "undoped_conductivity_over_relaxation_time_1e18_per_ohm_m_s": {"900 K": 0.00013}, "undoped_conductivity_over_relaxation_time_by_axis_1e18_per_ohm_m_s": {"a": {"900 K": 0.00018}, "c": {"900 K": 3.1e-05}}, "undoped_carriers_of_each_sign_per_cm3": {"900 K": 1300000000000000.0}, "fermi_level_above_the_conduction_band_bottom_eV": {"300 K": [-0.02, 0.06, 0.2, 0.38], "600 K": [-0.12, 0.0, 0.16, 0.38], "900 K": [-0.28, -0.1, 0.1, 0.36]}, "conductivity_mass_in_electron_masses": {"300 K": [0.23, 0.24, 0.33, 0.43], "600 K": [0.28, 0.29, 0.35, 0.43], "900 K": [0.34, 0.35, 0.38, 0.44]}, "seebeck_mass_in_electron_masses": {"300 K": [0.24, 0.26, 0.89, 1.7], "600 K": [0.47, 0.54, 1.0, 1.6], "900 K": [0.9, 0.94, 1.2, 1.5]}, "highest_power_factor_over_relaxation_time_1e10_W_per_m_K2_s": {"300 K": 20, "600 K": 56, "900 K": 94}, "doping_at_that_power_factor_per_cm3": {"300 K": 5e+20, "600 K": 6e+20, "900 K": 7e+20}, "seebeck_coefficient_at_that_power_factor_microvolt_per_K": {"300 K": -75, "600 K": -117, "900 K": -140}, "with_a_coefficient_of_at_least_100_microvolt_per_K": {"highest_power_factor_over_relaxation_time_1e10_W_per_m_K2_s": {"300 K": 17}, "doping_at_that_power_factor_per_cm3": {"300 K": 2e+20}, "seebeck_coefficient_at_that_power_factor_microvolt_per_K": {"300 K": -101}}, "gap_of_these_bands_eV": 1.72}, "structure": {"cell": {"a": 3.873, "c": 16.034}, "sites": [["Mg", "2d", "1/3", "2/3", 0.099], ["Al", "2d", "1/3", "2/3", 0.67], ["Se", "1a", 0, 0, 0], ["Se", "2d", "1/3", "2/3", 0.3956], ["Se", "2d", "1/3", "2/3", 0.8126]], "relaxed_in": "r²SCAN+rVV10", "starting_structure": "a calculated one from the Materials Project"}, "ground_state": {"method": "r²SCAN+rVV10", "program": "dft", "energy_above_hull_meV_per_atom": 17, "magnetic_order": "none"}, "notes_on_the_results": {"notes": ["The bands have a gap of 1.72 eV, against a gap of 1.85 eV without spin–orbit coupling.", "The sums count the calculated bands' states within 1.2 eV of the band edges, with BoltzTraP2's limit on the Fermi function's argument (fd._FD_XMAX) set to 60. For the second set, our script finds the mean squared velocity at each energy in bins of 0.005 meV, on up to eight randomly shifted k-meshes.", "BoltzTraP2 interpolated the bands from 1,175 k-points that symmetry leaves distinct, and misses further points near the edges by about 1 meV. The crystal's lattice planes lie up to 16.0 Å apart, so each k-point near a band edge was put on a line of 16 across the zone, at right angles to those planes. As a check, the sums were repeated with lines of half as many, and with a Fourier series that is smoother from one line to the next, each time with other random shifts. That changes the given tables of Seebeck coefficients and conductivities by 1% or less, with a coefficient's size taken as at least 86 μV/K and at most 500.", "The undoped values hang on the gap, and the coefficient above all on the assumption that electrons and holes have the same relaxation time. At 900 K they hold only for a perfect crystal, since a real one's defects can outnumber so few carriers. At 300 and 600 K so few carriers cross the gap that they aren't given.", "The highest power factor is sought among the dopings of 10¹⁷ to 10²¹ per cm³ that give the coefficient the carriers' own sign, and leave the Fermi level within 0.5 eV of the gap. At 300 K its coefficient is under 100 μV/K in size, so the carriers' own conduction of heat would leave a poor thermoelectric."]}, "run_times": {"this_property": ["r²SCAN single point, 2 runs (9 atoms): 9 s (72 k-points) and 9 s (225 k-points) on 4 vCPUs (AMD EPYC).", "r²SCAN single point with band energies, 2 runs (9 atoms, 72 k-points): 9 s (bands at 3 k-points) and 12 s (bands at 55 k-points) on 4 vCPUs (AMD EPYC).", "r²SCAN+SOC single point with band energies, 7 runs (9 atoms, 72 k-points): from 19 s (bands at 27 k-points) to 2.2 min (bands at 247 k-points) on 16 vCPUs, summing to 6.2 min.", "BoltzTraP2, band interpolation and Boltzmann transport, 3 runs (9 atoms, 10 bands): from 15 s (599 irreducible k-points) to 66 s (1,175 irreducible k-points) on 4 vCPUs (AMD EPYC), summing to 2.2 min.", "Together these used 1.9 vCPU-hours."]}}